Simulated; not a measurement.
{"material": "amorphous P₀.₅Sc₀.₅O₁.₂₂N₀.₅₂ on 4H-SiC", "family": "amorphous insulators on GaN and silicon carbide", "design": {"channel": "4H-SiC", "host": "P", "guest": "Sc", "share": 0.5, "nitrogen": 0.3}, "what": "one periodic stack of amorphous P₀.₅Sc₀.₅O₁.₂₂N₀.₅₂ and 4H-SiC(0001), with two interfaces", "formula": "Sc20C120H24N24O56P20Si120", "method": "Quenched from the melt with the learned potential PET-MAD, and partly relaxed in r²SCAN with the channel's inner planes held. The barriers use this stack's line-up, HSE06 edges for the channel, and dielectric-dependent PBE0 edges for the vibrating glass. The channel is two mirrored halves, whose backs are capped with hydrogen and face each other across a gap.", "check_against_measurements": {"summary": "Barriers for holes were compared with 18 photoemission values from three groups, mostly of simple oxides on GaN. A change of insulator within one group's values was 0.63 eV off, against 1.03 eV for predicting no change, but among the metal oxides alone it was hardly better than predicting no change. Barriers for electrons failed the same check (1.6 eV off, no better than no change), and oxynitrides, the interface's own dipole and the other properties are unchecked.", "properties": {"barrier for holes": {"bar": "missed, with an error in a change of 0.63 eV, where 0.5 was allowed and predicting no change gives 1.03", "least_change_taken_as_resolved": "0.65 eV"}}, "failed": {"barrier for electrons": "an error in a change of 1.63 eV, against a bar of 0.50 and 1.60 for predicting no change"}}, "caveats": ["The hybrid's gaps of these glasses can miss those of real films by about 2 eV either way. Silica's is 9.9 eV against a measured 8.9 (Afanas'ev and Stesmans, 2000), and MgO's barriers on GaN are 2.3 eV for holes and 0.1 for electrons, against a measured 1.2 and 2.8 (Supardan and colleagues, 2019)."], "caution": "Some of these results are doubtful; see the notes after them.", "quench_ps": 13.8, "barriers_ev": {"electrons": 2.166, "holes": 0.659}, "r2scan_gap_at_one_k_point_ev": 1.829, "largest_force_left_ev_angstrom": 0.062, "structure_from_learned_potential": {"lattice_angstrom": [[9.228, 5.328, 0.0], [-9.228, 5.328, 0.0], [0.0, 0.0, 46.177]], "sites_fractional": [["Si", 0.0014, 0.5036, 0.5939], ["Si", 0.1694, 0.8386, 0.5936], ["Si", 0.0093, 0.0022, 0.593], ["Si", 0.1686, 0.3354, 0.5932], ["Si", 0.3327, 0.664, 0.5939], ["Si", 0.3384, 0.1705, 0.5926], ["Si", 0.4977, 0.4995, 0.5941], ["Si", 0.6688, 0.834, 0.5865], ["Si", 0.502, 0.0006, 0.5929], ["Si", 0.665, 0.3327, 0.5955], ["Si", 0.8351, 0.6671, 0.594], ["Si", 0.8402, 0.1735, 0.5986], ["C", 0.1701, 0.6711, 0.5803], ["C", 0.3367, 0.0018, 0.5791], ["C", 0.1695, 0.169, 0.579], ["C", 0.3348, 0.5018, 0.5795], ["C", 0.5004, 0.8322, 0.5798], ["C", 0.5031, 0.3366, 0.5799], ["C", 0.667, 0.6664, 0.5802], ["C", 0.8381, 0.0037, 0.5829], ["C", 0.6716, 0.168, 0.5818], ["C", 0.8315, 0.4988, 0.5804], ["C", 0.0014, 0.8339, 0.5795], ["C", 0.9998, 0.3341, 0.5808], ["Si", 0.167, 0.6674, 0.5392], ["Si", 0.3337, 0.0004, 0.5387], ["Si", 0.1675, 0.1671, 0.5387], ["Si", 0.333, 0.4999, 0.5389], ["Si", 0.4991, 0.8326, 0.5382], ["Si", 0.5005, 0.3337, 0.5391], ["Si", 0.6664, 0.6657, 0.5384], ["Si", 0.835, 0.002, 0.5391], ["Si", 0.6685, 0.1682, 0.54], ["Si", 0.8327, 0.4992, 0.5395], ["Si", 0.0008, 0.8333, 0.5388], ["Si", 0.9989, 0.3331, 0.5397], ["C", 0.1667, 0.5, 0.5254], ["C", 0.3333, 0.8333, 0.5254], ["C", 0.1667, 1.0, 0.5254], ["C", 0.3333, 0.3333, 0.5254], ["C", 0.5, 0.6667, 0.5254], ["C", 0.5, 0.1667, 0.5254], ["C", 0.6667, 0.5, 0.5254], ["C", 0.8333, 0.8333, 0.5254], ["C", 0.6667, 1.0, 0.5254], ["C", 0.8333, 0.3333, 0.5254], ["C", 0.0, 0.6667, 0.5254], ["C", 0.0, 0.1667, 0.5254], ["Si", 0.1667, 0.5, 0.4844], ["Si", 0.3333, 0.8333, 0.4844], ["Si", 0.1667, 1.0, 0.4844], ["Si", 0.3333, 0.3333, 0.4844], ["Si", 0.5, 0.6667, 0.4844], ["Si", 0.5, 0.1667, 0.4844], ["Si", 0.6667, 0.5, 0.4844], ["Si", 0.8333, 0.8333, 0.4844], ["Si", 0.6667, 1.0, 0.4844], ["Si", 0.8333, 0.3333, 0.4844], ["Si", 0.0, 0.6667, 0.4844], ["Si", 0.0, 0.1667, 0.4844], ["C", 0.1667, 0.6667, 0.4707], ["C", 0.3333, 0.0, 0.4707], ["C", 0.1667, 0.1667, 0.4707], ["C", 0.3333, 0.5, 0.4707], ["C", 0.5, 0.8333, 0.4707], ["C", 0.5, 0.3333, 0.4707], ["C", 0.6667, 0.6667, 0.4707], ["C", 0.8333, 0.0, 0.4707], ["C", 0.6667, 0.1667, 0.4707], ["C", 0.8333, 0.5, 0.4707], ["C", 0.0, 0.8333, 0.4707], ["C", 0.0, 0.3333, 0.4707], ["Si", 0.1667, 0.6667, 0.4299], ["Si", 0.3333, 0.0, 0.4299], ["Si", 0.1667, 0.1667, 0.4299], ["Si", 0.3333, 0.5, 0.4299], ["Si", 0.5, 0.8333, 0.4299], ["Si", 0.5, 0.3333, 0.4299], ["Si", 0.6667, 0.6667, 0.4299], ["Si", 0.8333, 0.0, 0.4299], ["Si", 0.6667, 0.1667, 0.4299], ["Si", 0.8333, 0.5, 0.4299], ["Si", 0.0, 0.8333, 0.4299], ["Si", 0.0, 0.3333, 0.4299], ["C", 1.0, 0.5, 0.4164], ["C", 0.1667, 0.8333, 0.4164], ["C", 0.0, 0.0, 0.4164], ["C", 0.1667, 0.3333, 0.4164], ["C", 0.3333, 0.6667, 0.4164], ["C", 0.3333, 0.1667, 0.4164], ["C", 0.5, 0.5, 0.4164], ["C", 0.6667, 0.8333, 0.4164], ["C", 0.5, 1.0, 0.4164], ["C", 0.6667, 0.3333, 0.4164], ["C", 0.8333, 0.6667, 0.4164], ["C", 0.8333, 0.1667, 0.4164], ["Si", 1.0, 0.5, 0.3754], ["Si", 0.1667, 0.8333, 0.3754], ["Si", 0.0, 0.0, 0.3754], ["Si", 0.1667, 0.3333, 0.3754], ["Si", 0.3333, 0.6667, 0.3754], ["Si", 0.3333, 0.1667, 0.3754], ["Si", 0.5, 0.5, 0.3754], ["Si", 0.6667, 0.8333, 0.3754], ["Si", 0.5, 1.0, 0.3754], ["Si", 0.6667, 0.3333, 0.3754], ["Si", 0.8333, 0.6667, 0.3754], ["Si", 0.8333, 0.1667, 0.3754], ["C", 0.1667, 0.6667, 0.3617], ["C", 0.3333, 0.0, 0.3617], ["C", 0.1667, 0.1667, 0.3617], ["C", 0.3333, 0.5, 0.3617], ["C", 0.5, 0.8333, 0.3617], ["C", 0.5, 0.3333, 0.3617], ["C", 0.6667, 0.6667, 0.3617], ["C", 0.8333, 0.0, 0.3617], ["C", 0.6667, 0.1667, 0.3617], ["C", 0.8333, 0.5, 0.3617], ["C", 0.0, 0.8333, 0.3617], ["C", 0.0, 0.3333, 0.3617], ["H", 0.1667, 0.6667, 0.3385], ["H", 0.3333, 0.0, 0.3385], ["H", 0.1667, 0.1667, 0.3385], ["H", 0.3333, 0.5, 0.3385], ["H", 0.5, 0.8333, 0.3385], ["H", 0.5, 0.3333, 0.3385], ["H", 0.6667, 0.6667, 0.3385], ["H", 0.8333, 0.0, 0.3385], ["H", 0.6667, 0.1667, 0.3385], ["H", 0.8333, 0.5, 0.3385], ["H", 0.0, 0.8333, 0.3385], ["H", 0.0, 0.3333, 0.3385], ["Si", 0.9972, 0.5055, 0.0029], ["Si", 0.1705, 0.8362, 0.9975], ["Si", 0.9926, 0.0021, 0.9998], ["Si", 0.1634, 0.3374, 0.0005], ["Si", 0.3293, 0.668, 0.998], ["Si", 0.3318, 0.169, 0.0026], ["Si", 0.4973, 0.502, 0.9991], ["Si", 0.6666, 0.8414, 0.0007], ["Si", 0.5042, 0.0085, 0.9972], ["Si", 0.6699, 0.3389, 0.0014], ["Si", 0.8336, 0.6702, 0.0027], ["Si", 0.8326, 0.1696, 0.0036], ["C", 0.1661, 0.6698, 0.0137], ["C", 0.3345, 0.0039, 0.0127], ["C", 0.1636, 0.1677, 0.0123], ["C", 0.3331, 0.5028, 0.0129], ["C", 0.4976, 0.8365, 0.0122], ["C", 0.4988, 0.336, 0.0127], ["C", 0.6641, 0.6701, 0.0124], ["C", 0.8319, 0.0021, 0.0158], ["C", 0.6663, 0.1712, 0.0142], ["C", 0.8315, 0.5043, 0.0163], ["C", 0.0021, 0.839, 0.0121], ["C", 0.9987, 0.3381, 0.0147], ["Si", 0.1671, 0.6677, 0.0545], ["Si", 0.3337, 0.0005, 0.0543], ["Si", 0.1661, 0.1663, 0.0547], ["Si", 0.3337, 0.5013, 0.0542], ["Si", 0.4993, 0.834, 0.0537], ["Si", 0.4994, 0.3335, 0.0548], ["Si", 0.6655, 0.6672, 0.0545], ["Si", 0.8329, 0.9997, 0.0557], ["Si", 0.6661, 0.1669, 0.0549], ["Si", 0.8332, 0.5004, 0.056], ["Si", 0.001, 0.8346, 0.0541], ["Si", 0.0, 0.3346, 0.0553], ["C", 0.1667, 0.5, 0.068], ["C", 0.3333, 0.8333, 0.068], ["C", 0.1667, 1.0, 0.068], ["C", 0.3333, 0.3333, 0.068], ["C", 0.5, 0.6667, 0.068], ["C", 0.5, 0.1667, 0.068], ["C", 0.6667, 0.5, 0.068], ["C", 0.8333, 0.8333, 0.068], ["C", 0.6667, 1.0, 0.068], ["C", 0.8333, 0.3333, 0.068], ["C", 0.0, 0.6667, 0.068], ["C", 0.0, 0.1667, 0.068], ["Si", 0.1667, 0.5, 0.1091], ["Si", 0.3333, 0.8333, 0.1091], ["Si", 0.1667, 1.0, 0.1091], ["Si", 0.3333, 0.3333, 0.1091], ["Si", 0.5, 0.6667, 0.1091], ["Si", 0.5, 0.1667, 0.1091], ["Si", 0.6667, 0.5, 0.1091], ["Si", 0.8333, 0.8333, 0.1091], ["Si", 0.6667, 1.0, 0.1091], ["Si", 0.8333, 0.3333, 0.1091], ["Si", 0.0, 0.6667, 0.1091], ["Si", 0.0, 0.1667, 0.1091], ["C", 0.1667, 0.6667, 0.1227], ["C", 0.3333, 0.0, 0.1227], ["C", 0.1667, 0.1667, 0.1227], ["C", 0.3333, 0.5, 0.1227], ["C", 0.5, 0.8333, 0.1227], ["C", 0.5, 0.3333, 0.1227], ["C", 0.6667, 0.6667, 0.1227], ["C", 0.8333, 0.0, 0.1227], ["C", 0.6667, 0.1667, 0.1227], ["C", 0.8333, 0.5, 0.1227], ["C", 0.0, 0.8333, 0.1227], ["C", 0.0, 0.3333, 0.1227], ["Si", 0.1667, 0.6667, 0.1636], ["Si", 0.3333, 0.0, 0.1636], ["Si", 0.1667, 0.1667, 0.1636], ["Si", 0.3333, 0.5, 0.1636], ["Si", 0.5, 0.8333, 0.1636], ["Si", 0.5, 0.3333, 0.1636], ["Si", 0.6667, 0.6667, 0.1636], ["Si", 0.8333, 0.0, 0.1636], ["Si", 0.6667, 0.1667, 0.1636], ["Si", 0.8333, 0.5, 0.1636], ["Si", 0.0, 0.8333, 0.1636], ["Si", 0.0, 0.3333, 0.1636], ["C", 1.0, 0.5, 0.1771], ["C", 0.1667, 0.8333, 0.1771], ["C", 0.0, 0.0, 0.1771], ["C", 0.1667, 0.3333, 0.1771], ["C", 0.3333, 0.6667, 0.1771], ["C", 0.3333, 0.1667, 0.1771], ["C", 0.5, 0.5, 0.1771], ["C", 0.6667, 0.8333, 0.1771], ["C", 0.5, 1.0, 0.1771], ["C", 0.6667, 0.3333, 0.1771], ["C", 0.8333, 0.6667, 0.1771], ["C", 0.8333, 0.1667, 0.1771], ["Si", 1.0, 0.5, 0.2181], ["Si", 0.1667, 0.8333, 0.2181], ["Si", 0.0, 0.0, 0.2181], ["Si", 0.1667, 0.3333, 0.2181], ["Si", 0.3333, 0.6667, 0.2181], ["Si", 0.3333, 0.1667, 0.2181], ["Si", 0.5, 0.5, 0.2181], ["Si", 0.6667, 0.8333, 0.2181], ["Si", 0.5, 1.0, 0.2181], ["Si", 0.6667, 0.3333, 0.2181], ["Si", 0.8333, 0.6667, 0.2181], ["Si", 0.8333, 0.1667, 0.2181], ["C", 0.1667, 0.6667, 0.2318], ["C", 0.3333, 0.0, 0.2318], ["C", 0.1667, 0.1667, 0.2318], ["C", 0.3333, 0.5, 0.2318], ["C", 0.5, 0.8333, 0.2318], ["C", 0.5, 0.3333, 0.2318], ["C", 0.6667, 0.6667, 0.2318], ["C", 0.8333, 0.0, 0.2318], ["C", 0.6667, 0.1667, 0.2318], ["C", 0.8333, 0.5, 0.2318], ["C", 0.0, 0.8333, 0.2318], ["C", 0.0, 0.3333, 0.2318], ["H", 0.1667, 0.6667, 0.2549], ["H", 0.3333, 0.0, 0.2549], ["H", 0.1667, 0.1667, 0.2549], ["H", 0.3333, 0.5, 0.2549], ["H", 0.5, 0.8333, 0.2549], ["H", 0.5, 0.3333, 0.2549], ["H", 0.6667, 0.6667, 0.2549], ["H", 0.8333, 0.0, 0.2549], ["H", 0.6667, 0.1667, 0.2549], ["H", 0.8333, 0.5, 0.2549], ["H", 0.0, 0.8333, 0.2549], ["H", 0.0, 0.3333, 0.2549], ["N", 0.171, 0.8634, 0.6319], ["Sc", 0.9681, 0.6449, 0.6542], ["N", 0.7454, 0.9027, 0.7888], ["O", 0.5754, 0.8549, 0.8336], ["O", 0.0868, 0.4323, 0.7832], ["O", 0.502, 0.3775, 0.7454], ["O", 0.9528, 0.0961, 0.8443], ["O", 0.6414, 0.3147, 0.6313], ["N", 0.9996, 0.1303, 0.6815], ["O", 0.0733, 0.5478, 0.9137], ["O", 0.2229, 0.4358, 0.7387], ["N", 0.5719, 0.4299, 0.9123], ["N", 0.3486, 0.2244, 0.8837], ["P", 0.4439, 0.4145, 0.9335], ["O", 0.5095, 0.9295, 0.7881], ["Sc", 0.8669, 0.3045, 0.7846], ["O", 0.173, 0.8622, 0.7878], ["O", 0.6539, 0.8524, 0.6956], ["P", 0.7678, 0.5867, 0.6998], ["O", 0.0321, 0.3773, 0.6734], ["N", 0.3516, 0.4798, 0.9174], ["Sc", 0.1569, 0.4385, 0.9323], ["O", 0.4886, 0.5321, 0.8708], ["O", 0.4975, 0.9809, 0.6278], ["Sc", 0.4972, 0.3609, 0.6567], ["Sc", 0.4083, 0.8277, 0.8586], ["P", 0.5145, 0.7601, 0.7125], ["O", 0.4439, 0.048, 0.8597], ["O", 0.8339, 0.6706, 0.6284], ["N", 0.2704, 0.5713, 0.8646], ["O", 0.5615, 0.2431, 0.6908], ["P", 0.419, 0.1748, 0.8541], ["P", 0.2815, 0.1227, 0.9143], ["O", 0.7091, 0.3384, 0.7616], ["P", 0.8933, 0.0227, 0.7695], ["O", 0.4416, 0.9743, 0.681], ["O", 0.3749, 0.0709, 0.7501], ["Sc", 0.0497, 0.6648, 0.7157], ["O", 0.8639, 0.1476, 0.7605], ["P", 0.1878, 0.0219, 0.6411], ["N", 0.3607, 0.2405, 0.9429], ["Sc", 0.0946, 0.0541, 0.8251], ["O", 0.8344, 0.152, 0.9682], ["P", 0.8688, 0.1901, 0.9027], ["O", 0.2132, 0.7698, 0.8361], ["O", 0.9745, 0.4286, 0.7365], ["Sc", 0.4001, 0.4523, 0.7186], ["P", 0.3889, 0.5961, 0.8885], ["N", 0.7404, 0.1164, 0.8156], ["Sc", 0.2364, 0.4848, 0.6584], ["O", 0.7879, 0.178, 0.6876], ["Sc", 0.571, 0.1982, 0.9335], ["O", 0.316, 0.6622, 0.963], ["O", 0.9591, 0.0074, 0.9641], ["Sc", 0.3221, 0.82, 0.6547], ["O", 0.4662, 0.8511, 0.7288], ["O", 0.3681, 0.0377, 0.916], ["O", 0.0221, 0.8425, 0.8302], ["O", 0.5438, 0.6697, 0.7363], ["P", 0.9171, 0.469, 0.9027], ["O", 0.9705, 0.5096, 0.9669], ["O", 0.9179, 0.5027, 0.8712], ["O", 0.2006, 0.1627, 0.721], ["Sc", 0.3431, 0.8776, 0.7592], ["P", 0.8625, 0.1674, 0.8399], ["N", 0.1881, 0.0427, 0.6758], ["P", 0.6369, 0.9453, 0.8058], ["O", 0.0086, 0.5217, 0.6283], ["O", 0.1911, 0.6506, 0.7497], ["N", 0.8365, 0.1692, 0.6363], ["O", 0.7933, 0.1502, 0.8713], ["O", 0.9539, 0.3277, 0.8314], ["P", 0.1251, 0.485, 0.7519], ["N", 0.8131, 0.3015, 0.9141], ["O", 0.5027, 0.501, 0.9631], ["Sc", 0.8657, 0.916, 0.6987], ["O", 0.1239, 0.0322, 0.9144], ["P", 0.6558, 0.4507, 0.7579], ["O", 0.3975, 0.6379, 0.6935], ["N", 0.3323, 0.1615, 0.6297], ["N", 0.5133, 0.0256, 0.9611], ["O", 0.1672, 0.8676, 0.7276], ["Sc", 0.364, 0.0679, 0.7065], ["P", 0.8316, 0.5123, 0.955], ["Sc", 0.3561, 0.8471, 0.938], ["O", 0.1916, 0.838, 0.9634], ["N", 0.8414, 0.4932, 0.6892], ["P", 0.9242, 0.2188, 0.6667], ["O", 0.1716, 0.3427, 0.6277], ["P", 0.1698, 0.1786, 0.688], ["O", 0.1533, 0.683, 0.6795], ["Sc", 0.7198, 0.7275, 0.7625], ["O", 0.9979, 0.6088, 0.81], ["N", 0.896, 0.9198, 0.7436], ["Sc", 0.7641, 0.3182, 0.7134], ["Sc", 0.1494, 0.0109, 0.7539], ["O", 0.4963, 0.4993, 0.6291], ["O", 0.1467, 0.3321, 0.9664], ["N", 0.8051, 0.0392, 0.9193], ["Sc", 0.0908, 0.5383, 0.8438], ["O", 0.8519, 0.5493, 0.9223], ["N", 0.8929, 0.7453, 0.6908], ["Sc", 0.6165, 0.1365, 0.6576], ["O", 0.6058, 0.5255, 0.6901], ["O", 0.6675, 0.5387, 0.785], ["P", 0.5047, 0.3958, 0.8798], ["O", 0.6935, 0.8742, 0.9647], ["O", 0.033, 0.276, 0.9019], ["P", 0.8246, 0.0172, 0.9517], ["O", 0.3346, 0.6651, 0.6297], ["N", 0.4454, 0.7593, 0.8999], ["O", 0.3113, 0.1423, 0.8294], ["N", 0.5625, 0.3374, 0.8543], ["N", 0.7696, 0.5807, 0.7361], ["O", 0.0415, 0.0113, 0.6287], ["N", 0.6913, 0.3677, 0.9647], ["P", 0.0968, 0.7706, 0.8149], ["N", 0.2989, 0.3395, 0.6802], ["O", 0.8368, 0.6514, 0.9669], ["N", 0.047, 0.0819, 0.7852]]}, "structure_after_r2scan": {"lattice_angstrom": [[9.228, 5.328, 0.0], [-9.228, 5.328, 0.0], [0.0, 0.0, 46.177]], "sites_fractional": [["Si", 0.0003, 0.5004, 0.5937], ["Si", 0.1687, 0.8347, 0.5932], ["Si", 0.0087, 0.9989, 0.5928], ["Si", 0.1678, 0.3317, 0.5927], ["Si", 0.3316, 0.66, 0.5937], ["Si", 0.3367, 0.1666, 0.5925], ["Si", 0.4964, 0.4956, 0.5944], ["Si", 0.668, 0.8311, 0.5869], ["Si", 0.5008, 0.9974, 0.5928], ["Si", 0.664, 0.3285, 0.5953], ["Si", 0.8345, 0.6645, 0.5938], ["Si", 0.84, 0.1695, 0.5984], ["C", 0.1693, 0.6677, 0.5801], ["C", 0.3361, 0.999, 0.5789], ["C", 0.1686, 0.1659, 0.5787], ["C", 0.3344, 0.4986, 0.5793], ["C", 0.4998, 0.8294, 0.5797], ["C", 0.5021, 0.3333, 0.5799], ["C", 0.6658, 0.6635, 0.5803], ["C", 0.8378, 0.0006, 0.5825], ["C", 0.671, 0.1647, 0.5816], ["C", 0.8305, 0.4959, 0.5803], ["C", 0.0006, 0.831, 0.5792], ["C", 0.9996, 0.3317, 0.5806], ["Si", 0.1669, 0.6668, 0.5393], ["Si", 0.3337, 0.0, 0.5388], ["Si", 0.1674, 0.1665, 0.5387], ["Si", 0.3331, 0.4995, 0.539], ["Si", 0.499, 0.8321, 0.5383], ["Si", 0.5002, 0.3332, 0.5393], ["Si", 0.666, 0.6652, 0.5386], ["Si", 0.8348, 0.0012, 0.5391], ["Si", 0.6684, 0.1676, 0.5401], ["Si", 0.8325, 0.4986, 0.5396], ["Si", 0.0007, 0.8327, 0.5389], ["Si", 0.9988, 0.3328, 0.5397], ["C", 0.1667, 0.5, 0.5254], ["C", 0.3333, 0.8333, 0.5254], ["C", 0.1667, 1.0, 0.5254], ["C", 0.3333, 0.3333, 0.5254], ["C", 0.5, 0.6667, 0.5254], ["C", 0.5, 0.1667, 0.5254], ["C", 0.6667, 0.5, 0.5254], ["C", 0.8333, 0.8333, 0.5254], ["C", 0.6667, 1.0, 0.5254], ["C", 0.8333, 0.3333, 0.5254], ["C", 0.0, 0.6667, 0.5254], ["C", 0.0, 0.1667, 0.5254], ["Si", 0.1667, 0.5, 0.4844], ["Si", 0.3333, 0.8333, 0.4844], ["Si", 0.1667, 1.0, 0.4844], ["Si", 0.3333, 0.3333, 0.4844], ["Si", 0.5, 0.6667, 0.4844], ["Si", 0.5, 0.1667, 0.4844], ["Si", 0.6667, 0.5, 0.4844], ["Si", 0.8333, 0.8333, 0.4844], ["Si", 0.6667, 1.0, 0.4844], ["Si", 0.8333, 0.3333, 0.4844], ["Si", 0.0, 0.6667, 0.4844], ["Si", 0.0, 0.1667, 0.4844], ["C", 0.1667, 0.6667, 0.4707], ["C", 0.3333, 0.0, 0.4707], ["C", 0.1667, 0.1667, 0.4707], ["C", 0.3333, 0.5, 0.4707], ["C", 0.5, 0.8333, 0.4707], ["C", 0.5, 0.3333, 0.4707], ["C", 0.6667, 0.6667, 0.4707], ["C", 0.8333, 0.0, 0.4707], ["C", 0.6667, 0.1667, 0.4707], ["C", 0.8333, 0.5, 0.4707], ["C", 0.0, 0.8333, 0.4707], ["C", 0.0, 0.3333, 0.4707], ["Si", 0.1667, 0.6667, 0.4299], ["Si", 0.3333, 0.0, 0.4299], ["Si", 0.1667, 0.1667, 0.4299], ["Si", 0.3333, 0.5, 0.4299], ["Si", 0.5, 0.8333, 0.4299], ["Si", 0.5, 0.3333, 0.4299], ["Si", 0.6667, 0.6667, 0.4299], ["Si", 0.8333, 0.0, 0.4299], ["Si", 0.6667, 0.1667, 0.4299], ["Si", 0.8333, 0.5, 0.4299], ["Si", 0.0, 0.8333, 0.4299], ["Si", 0.0, 0.3333, 0.4299], ["C", 1.0, 0.5, 0.4164], ["C", 0.1667, 0.8333, 0.4164], ["C", 0.0, 0.0, 0.4164], ["C", 0.1667, 0.3333, 0.4164], ["C", 0.3333, 0.6667, 0.4164], ["C", 0.3333, 0.1667, 0.4164], ["C", 0.5, 0.5, 0.4164], ["C", 0.6667, 0.8333, 0.4164], ["C", 0.5, 1.0, 0.4164], ["C", 0.6667, 0.3333, 0.4164], ["C", 0.8333, 0.6667, 0.4164], ["C", 0.8333, 0.1667, 0.4164], ["Si", 1.0, 0.5, 0.3754], ["Si", 0.1667, 0.8333, 0.3754], ["Si", 0.0, 0.0, 0.3754], ["Si", 0.1667, 0.3333, 0.3754], ["Si", 0.3333, 0.6667, 0.3754], ["Si", 0.3333, 0.1667, 0.3754], ["Si", 0.5, 0.5, 0.3754], ["Si", 0.6667, 0.8333, 0.3754], ["Si", 0.5, 1.0, 0.3754], ["Si", 0.6667, 0.3333, 0.3754], ["Si", 0.8333, 0.6667, 0.3754], ["Si", 0.8333, 0.1667, 0.3754], ["C", 0.1667, 0.6667, 0.3617], ["C", 0.3333, 0.0, 0.3617], ["C", 0.1667, 0.1667, 0.3617], ["C", 0.3333, 0.5, 0.3617], ["C", 0.5, 0.8333, 0.3617], ["C", 0.5, 0.3333, 0.3617], ["C", 0.6667, 0.6667, 0.3617], ["C", 0.8333, 0.0, 0.3617], ["C", 0.6667, 0.1667, 0.3617], ["C", 0.8333, 0.5, 0.3617], ["C", 0.0, 0.8333, 0.3617], ["C", 0.0, 0.3333, 0.3617], ["H", 0.1667, 0.6667, 0.3385], ["H", 0.3333, 0.0, 0.3385], ["H", 0.1667, 0.1667, 0.3385], ["H", 0.3333, 0.5, 0.3385], ["H", 0.5, 0.8333, 0.3385], ["H", 0.5, 0.3333, 0.3385], ["H", 0.6667, 0.6667, 0.3385], ["H", 0.8333, 0.0, 0.3385], ["H", 0.6667, 0.1667, 0.3385], ["H", 0.8333, 0.5, 0.3385], ["H", 0.0, 0.8333, 0.3385], ["H", 0.0, 0.3333, 0.3385], ["Si", 0.9971, 0.5038, 0.0028], ["Si", 0.1724, 0.8352, 0.9973], ["Si", 0.9938, 0.0014, 0.0001], ["Si", 0.1614, 0.3336, 0.0005], ["Si", 0.3277, 0.6628, 0.9987], ["Si", 0.332, 0.1729, 0.9955], ["Si", 0.4982, 0.5002, 0.0006], ["Si", 0.6664, 0.8387, 0.0009], ["Si", 0.5031, 0.0047, 0.9974], ["Si", 0.6689, 0.3366, 0.0017], ["Si", 0.8336, 0.6685, 0.0022], ["Si", 0.8317, 0.1673, 0.0034], ["C", 0.1659, 0.668, 0.0138], ["C", 0.3346, 0.0065, 0.0111], ["C", 0.1649, 0.1665, 0.0119], ["C", 0.3321, 0.4995, 0.0134], ["C", 0.4965, 0.8327, 0.0124], ["C", 0.4976, 0.3332, 0.0125], ["C", 0.6654, 0.6692, 0.0128], ["C", 0.8316, 0.0005, 0.0159], ["C", 0.6659, 0.1689, 0.0143], ["C", 0.8321, 0.5033, 0.0161], ["C", 0.0022, 0.837, 0.0118], ["C", 0.9975, 0.3364, 0.0146], ["Si", 0.167, 0.6673, 0.0544], ["Si", 0.3336, 0.002, 0.0531], ["Si", 0.1672, 0.166, 0.0538], ["Si", 0.3331, 0.5002, 0.0543], ["Si", 0.4989, 0.8331, 0.0538], ["Si", 0.4982, 0.3317, 0.0541], ["Si", 0.666, 0.6671, 0.0545], ["Si", 0.8328, 0.9997, 0.0556], ["Si", 0.6657, 0.1665, 0.0548], ["Si", 0.8332, 0.5003, 0.0558], ["Si", 0.0013, 0.8344, 0.0539], ["Si", 0.9997, 0.3342, 0.0552], ["C", 0.1667, 0.5, 0.068], ["C", 0.3333, 0.8333, 0.068], ["C", 0.1667, 1.0, 0.068], ["C", 0.3333, 0.3333, 0.068], ["C", 0.5, 0.6667, 0.068], ["C", 0.5, 0.1667, 0.068], ["C", 0.6667, 0.5, 0.068], ["C", 0.8333, 0.8333, 0.068], ["C", 0.6667, 1.0, 0.068], ["C", 0.8333, 0.3333, 0.068], ["C", 0.0, 0.6667, 0.068], ["C", 0.0, 0.1667, 0.068], ["Si", 0.1667, 0.5, 0.1091], ["Si", 0.3333, 0.8333, 0.1091], ["Si", 0.1667, 1.0, 0.1091], ["Si", 0.3333, 0.3333, 0.1091], ["Si", 0.5, 0.6667, 0.1091], ["Si", 0.5, 0.1667, 0.1091], ["Si", 0.6667, 0.5, 0.1091], ["Si", 0.8333, 0.8333, 0.1091], ["Si", 0.6667, 1.0, 0.1091], ["Si", 0.8333, 0.3333, 0.1091], ["Si", 0.0, 0.6667, 0.1091], ["Si", 0.0, 0.1667, 0.1091], ["C", 0.1667, 0.6667, 0.1227], ["C", 0.3333, 0.0, 0.1227], ["C", 0.1667, 0.1667, 0.1227], ["C", 0.3333, 0.5, 0.1227], ["C", 0.5, 0.8333, 0.1227], ["C", 0.5, 0.3333, 0.1227], ["C", 0.6667, 0.6667, 0.1227], ["C", 0.8333, 0.0, 0.1227], ["C", 0.6667, 0.1667, 0.1227], ["C", 0.8333, 0.5, 0.1227], ["C", 0.0, 0.8333, 0.1227], ["C", 0.0, 0.3333, 0.1227], ["Si", 0.1667, 0.6667, 0.1636], ["Si", 0.3333, 0.0, 0.1636], ["Si", 0.1667, 0.1667, 0.1636], ["Si", 0.3333, 0.5, 0.1636], ["Si", 0.5, 0.8333, 0.1636], ["Si", 0.5, 0.3333, 0.1636], ["Si", 0.6667, 0.6667, 0.1636], ["Si", 0.8333, 0.0, 0.1636], ["Si", 0.6667, 0.1667, 0.1636], ["Si", 0.8333, 0.5, 0.1636], ["Si", 0.0, 0.8333, 0.1636], ["Si", 0.0, 0.3333, 0.1636], ["C", 1.0, 0.5, 0.1771], ["C", 0.1667, 0.8333, 0.1771], ["C", 0.0, 0.0, 0.1771], ["C", 0.1667, 0.3333, 0.1771], ["C", 0.3333, 0.6667, 0.1771], ["C", 0.3333, 0.1667, 0.1771], ["C", 0.5, 0.5, 0.1771], ["C", 0.6667, 0.8333, 0.1771], ["C", 0.5, 1.0, 0.1771], ["C", 0.6667, 0.3333, 0.1771], ["C", 0.8333, 0.6667, 0.1771], ["C", 0.8333, 0.1667, 0.1771], ["Si", 1.0, 0.5, 0.2181], ["Si", 0.1667, 0.8333, 0.2181], ["Si", 0.0, 0.0, 0.2181], ["Si", 0.1667, 0.3333, 0.2181], ["Si", 0.3333, 0.6667, 0.2181], ["Si", 0.3333, 0.1667, 0.2181], ["Si", 0.5, 0.5, 0.2181], ["Si", 0.6667, 0.8333, 0.2181], ["Si", 0.5, 1.0, 0.2181], ["Si", 0.6667, 0.3333, 0.2181], ["Si", 0.8333, 0.6667, 0.2181], ["Si", 0.8333, 0.1667, 0.2181], ["C", 0.1667, 0.6667, 0.2318], ["C", 0.3333, 0.0, 0.2318], ["C", 0.1667, 0.1667, 0.2318], ["C", 0.3333, 0.5, 0.2318], ["C", 0.5, 0.8333, 0.2318], ["C", 0.5, 0.3333, 0.2318], ["C", 0.6667, 0.6667, 0.2318], ["C", 0.8333, 0.0, 0.2318], ["C", 0.6667, 0.1667, 0.2318], ["C", 0.8333, 0.5, 0.2318], ["C", 0.0, 0.8333, 0.2318], ["C", 0.0, 0.3333, 0.2318], ["H", 0.1667, 0.6667, 0.2549], ["H", 0.3333, 0.0, 0.2549], ["H", 0.1667, 0.1667, 0.2549], ["H", 0.3333, 0.5, 0.2549], ["H", 0.5, 0.8333, 0.2549], ["H", 0.5, 0.3333, 0.2549], ["H", 0.6667, 0.6667, 0.2549], ["H", 0.8333, 0.0, 0.2549], ["H", 0.6667, 0.1667, 0.2549], ["H", 0.8333, 0.5, 0.2549], ["H", 0.0, 0.8333, 0.2549], ["H", 0.0, 0.3333, 0.2549], ["N", 0.1703, 0.8567, 0.6312], ["Sc", 0.9637, 0.6371, 0.6543], ["N", 0.74, 0.8752, 0.7908], ["O", 0.5691, 0.8277, 0.8358], ["O", 0.0703, 0.4048, 0.7819], ["O", 0.4976, 0.353, 0.7452], ["O", 0.9405, 0.0656, 0.8465], ["O", 0.6384, 0.3058, 0.6308], ["N", 0.9976, 0.116, 0.6813], ["O", 0.0701, 0.5429, 0.9121], ["O", 0.2197, 0.4188, 0.7388], ["N", 0.5536, 0.3898, 0.917], ["N", 0.3301, 0.1954, 0.8884], ["P", 0.4343, 0.3936, 0.9381], ["O", 0.5055, 0.9005, 0.7896], ["Sc", 0.8544, 0.2713, 0.7863], ["O", 0.1744, 0.8406, 0.7902], ["O", 0.6545, 0.8379, 0.6974], ["P", 0.7611, 0.5687, 0.7], ["O", 0.0388, 0.3668, 0.6721], ["N", 0.3426, 0.451, 0.9199], ["Sc", 0.1641, 0.4522, 0.9349], ["O", 0.4839, 0.5018, 0.8746], ["O", 0.4944, 0.975, 0.6275], ["Sc", 0.4951, 0.3477, 0.6567], ["Sc", 0.4024, 0.7984, 0.8607], ["P", 0.5133, 0.743, 0.7136], ["O", 0.4298, 0.0138, 0.8645], ["O", 0.8329, 0.6675, 0.6282], ["N", 0.2711, 0.5434, 0.865], ["O", 0.5564, 0.2278, 0.6901], ["P", 0.4054, 0.1407, 0.8592], ["P", 0.2734, 0.0971, 0.92], ["O", 0.7046, 0.3119, 0.7616], ["P", 0.8887, 0.9949, 0.7721], ["O", 0.4429, 0.9609, 0.6812], ["O", 0.3735, 0.0499, 0.7511], ["Sc", 0.0449, 0.6497, 0.7164], ["O", 0.8599, 0.1196, 0.7626], ["P", 0.186, 0.013, 0.641], ["N", 0.3496, 0.2194, 0.9519], ["Sc", 0.0859, 0.0265, 0.8281], ["O", 0.8323, 0.1467, 0.9679], ["P", 0.8731, 0.1827, 0.9037], ["O", 0.2124, 0.7434, 0.8384], ["O", 0.9755, 0.4134, 0.7332], ["Sc", 0.3976, 0.4349, 0.7194], ["P", 0.3818, 0.5665, 0.8905], ["N", 0.7336, 0.0896, 0.8174], ["Sc", 0.2456, 0.4715, 0.658], ["O", 0.7911, 0.1706, 0.6874], ["Sc", 0.5862, 0.1894, 0.9347], ["O", 0.3106, 0.6488, 0.9635], ["O", 0.9591, 0.0035, 0.9645], ["Sc", 0.3183, 0.8097, 0.6548], ["O", 0.4604, 0.8321, 0.7292], ["O", 0.3719, 0.0279, 0.9196], ["O", 0.0215, 0.8167, 0.8327], ["O", 0.5415, 0.6517, 0.7374], ["P", 0.9123, 0.4568, 0.9026], ["O", 0.9728, 0.5087, 0.9663], ["O", 0.9064, 0.4783, 0.8707], ["O", 0.1925, 0.14, 0.7216], ["Sc", 0.3399, 0.8551, 0.7605], ["P", 0.8573, 0.1438, 0.8415], ["N", 0.1852, 0.027, 0.6757], ["P", 0.6314, 0.9173, 0.8079], ["O", 0.0052, 0.5168, 0.628], ["O", 0.1844, 0.6305, 0.7504], ["N", 0.8372, 0.161, 0.636], ["O", 0.7936, 0.141, 0.8726], ["O", 0.9543, 0.3016, 0.8315], ["P", 0.1174, 0.4645, 0.7512], ["N", 0.8131, 0.2906, 0.915], ["O", 0.5037, 0.4966, 0.9646], ["Sc", 0.866, 0.9038, 0.7012], ["O", 0.1173, 0.001, 0.9208], ["P", 0.6503, 0.4235, 0.7581], ["O", 0.3993, 0.6228, 0.6938], ["N", 0.3288, 0.154, 0.6295], ["N", 0.5207, 0.0142, 0.9613], ["O", 0.1638, 0.8504, 0.7291], ["Sc", 0.3633, 0.0513, 0.7073], ["P", 0.831, 0.5071, 0.9549], ["Sc", 0.3594, 0.8367, 0.9394], ["O", 0.1941, 0.83, 0.9631], ["N", 0.8329, 0.4771, 0.6871], ["P", 0.9261, 0.2089, 0.6666], ["O", 0.1721, 0.3334, 0.6271], ["P", 0.1663, 0.1611, 0.6887], ["O", 0.1481, 0.6787, 0.6796], ["Sc", 0.7144, 0.701, 0.7642], ["O", 0.0006, 0.5862, 0.8114], ["N", 0.8902, 0.8934, 0.7459], ["Sc", 0.7655, 0.3096, 0.7133], ["Sc", 0.1514, 0.9934, 0.7557], ["O", 0.49, 0.4891, 0.6294], ["O", 0.1438, 0.3283, 0.9663], ["N", 0.8086, 0.0303, 0.9197], ["Sc", 0.0863, 0.5119, 0.8454], ["O", 0.8446, 0.5361, 0.9217], ["N", 0.883, 0.7293, 0.6919], ["Sc", 0.616, 0.1262, 0.6579], ["O", 0.5997, 0.5096, 0.6906], ["O", 0.6623, 0.5095, 0.7854], ["P", 0.4884, 0.3608, 0.8843], ["O", 0.694, 0.8677, 0.9649], ["O", 0.0358, 0.2734, 0.9025], ["P", 0.825, 0.0114, 0.9524], ["O", 0.3321, 0.657, 0.6294], ["N", 0.4325, 0.7276, 0.9025], ["O", 0.3023, 0.1117, 0.834], ["N", 0.5499, 0.3013, 0.8599], ["N", 0.7644, 0.5525, 0.736], ["O", 0.0415, 0.0046, 0.6283], ["N", 0.6942, 0.3609, 0.9649], ["P", 0.0979, 0.7477, 0.8171], ["N", 0.2966, 0.3214, 0.6808], ["O", 0.834, 0.6455, 0.9663], ["N", 0.0426, 0.054, 0.7878]]}, "definitions": "The barrier for holes is the channel's valence edge less the insulator's, and that for electrons is the insulator's conduction edge less the channel's. By our own rule, the glass's valence edge passes over one filled level for every 20 anions, which in oxides usually puts it 0.2 to 0.7 eV under the highest, and with nitrogen can put it further. Its conduction edge passes over up to as many empty levels that are spread over fewer than ten atoms.", "notes_on_the_results": {"known_limit": "Against 12 measured cases on GaN and SiC, ten of this method's conduction edges were within about 0.8 eV, as often high as low. MgO's was about 3 eV too low, and that of an oxide of Al and Ti 1.5 eV too high. So a change in the barrier for electrons between insulators was no better than predicting none. "}, "run_times": ["r²SCAN and HSE06 on the channel's crystal (8 atoms): 8 s on 16 vCPUs (Intel Xeon).", "melt, quench and vibrations of the glass with PET-MAD, 6 runs (115 atoms): 2,564 to 2,860 s each on 4 vCPUs (AMD EPYC).", "r²SCAN relaxation of the glass in the DFT code, 6 runs (115 atoms): 207 to 854 s each on 16 vCPUs (AMD EPYC, Intel Xeon).", "levels of the glass in the DFT code, once with HSE06 and twice with dielectric-dependent PBE0, 6 runs (115 atoms): 261 to 494 s each on 16 vCPUs (AMD EPYC).", "melt and quench of the insulator on the channel with PET-MAD, 10 runs (288 atoms): 838 to 5,578 s each on 16 vCPUs (AMD EPYC, Intel Xeon).", "r²SCAN relaxation of the stack in the DFT code, 10 runs (384 atoms): 232 to 477 s each on 16 vCPUs (AMD EPYC, Intel Xeon)."]}